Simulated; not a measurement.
{"formula": "IrSbAs", "space_group": "P2_1/c", "property": "Seebeck coefficient against doping and temperature", "of": {"carriers": "electrons"}, "method": {"name": "Boltzmann equation at a constant relaxation time, on r²SCAN's bands with spin–orbit coupling", "program": "The DFT code and BoltzTraP2 26.3.1", "known_error": "In our tests on 18 doped crystals with gaps under 1 eV in r²SCAN, it missed 76 measured coefficients by 24 μV/K in the median, and nine in ten by under 100."}, "notes": ["BoltzTraP2 interpolated the bands from 583 k-points that symmetry leaves distinct, and misses further points near the edges by about 1 meV.", "Each mass is that of one parabolic band with as many electrons and the same conductivity or Seebeck coefficient. Those are of the electrons alone, and count the undoped crystal's own among them.", "The values without an axis are for grains of all orientations side by side. In so low a symmetry the axes are the conductivity's principal ones, which are found anew at each doping and temperature.", "While one sign of carrier conducts, the coefficient depends on how the relaxation time changes with energy, and not on its length. The second set of values has scattering in proportion to the density of states, which in doped crystals missed measurements by more, nearly always falling short, and sometimes had the wrong sign.", "Doping only moves the Fermi level in the static crystal's bands, which is crude at 10²¹ per cm³. Phonon drag and polarons are left out, and whether the crystal can be so doped or so heated isn't calculated."], "caution": "Some of these results are doubtful; see the notes after them.", "values": {"net_doping_per_cm3": [1e+18, 1e+19, 1e+20, 1e+21], "seebeck_coefficient_microvolt_per_K": {"300 K": [-429, -250, -161, -103], "600 K": [-667, -473, -299, -157], "900 K": [-144, -538, -368, -190]}, "seebeck_coefficient_with_scattering_by_density_of_states_microvolt_per_K": {"300 K": [-333, -146, 7, -15], "600 K": [-484, -289, -108, -29], "900 K": [-227, -376, -198, -74]}, "seebeck_coefficient_by_axis_microvolt_per_K": {"best conducting": {"300 K": [-418, -237, -140, -107], "600 K": [-644, -450, -298, -157], "900 K": [-33, -527, -363, -184]}, "second": {"300 K": [-422, -242, -156, -96], "600 K": [-664, -470, -278, -151], "900 K": [-181, -528, -355, -185]}, "third": {"300 K": [-495, -320, -216, -105], "600 K": [-716, -520, -333, -167], "900 K": [-305, -571, -391, -205]}}, "conductivity_over_relaxation_time_1e18_per_ohm_m_s": {"300 K": [0.062, 0.58, 4.0, 25], "600 K": [0.033, 0.32, 2.9, 23], "900 K": [0.063, 0.25, 2.4, 21]}, "conductivity_over_relaxation_time_by_axis_1e18_per_ohm_m_s": {"best conducting": {"300 K": [0.088, 0.81, 5.0, 29], "600 K": [0.039, 0.38, 3.4, 27], "900 K": [0.082, 0.29, 2.8, 24]}, "second": {"300 K": [0.076, 0.71, 4.6, 26], "600 K": [0.038, 0.37, 3.4, 24], "900 K": [0.065, 0.28, 2.6, 22]}, "third": {"300 K": [0.024, 0.24, 2.4, 20], "600 K": [0.021, 0.21, 2.1, 19], "900 K": [0.042, 0.19, 1.9, 18]}}, "undoped_seebeck_coefficient_microvolt_per_K": {"600 K": 253, "900 K": 184}, "undoped_seebeck_coefficient_with_scattering_by_density_of_states_microvolt_per_K": {"600 K": -174, "900 K": 17}, "undoped_seebeck_coefficient_by_axis_microvolt_per_K": {"best conducting": {"600 K": 410, "900 K": 283}, "second": {"600 K": 143, "900 K": 145}, "third": {"600 K": 35, "900 K": 18}}, "undoped_conductivity_over_relaxation_time_1e18_per_ohm_m_s": {"600 K": 0.0016, "900 K": 0.064}, "undoped_conductivity_over_relaxation_time_by_axis_1e18_per_ohm_m_s": {"best conducting": {"600 K": 0.0023, "900 K": 0.09}, "second": {"600 K": 0.0016, "900 K": 0.064}, "third": {"600 K": 0.00085, "900 K": 0.038}}, "undoped_carriers_of_each_sign_per_cm3": {"600 K": 1.8e+16, "900 K": 9.3e+17}, "fermi_level_above_the_conduction_band_bottom_eV": {"300 K": [-0.06, 0.01, 0.09, 0.19], "600 K": [-0.23, -0.11, 0.02, 0.17], "900 K": [-0.4, -0.25, -0.07, 0.13]}, "conductivity_mass_in_electron_masses": {"300 K": [0.45, 0.48, 0.7, 1.1], "600 K": [0.86, 0.88, 0.96, 1.2], "900 K": [1.1, 1.1, 1.2, 1.3]}, "seebeck_mass_in_electron_masses": {"300 K": [0.61, 0.68, 1.5, 3.7], "600 K": [1.9, 2.0, 2.3, 3.3], "900 K": [2.6, 2.6, 2.7, 2.9]}, "highest_power_factor_over_relaxation_time_1e10_W_per_m_K2_s": {"300 K": 26, "600 K": 58, "900 K": 77}, "doping_at_that_power_factor_per_cm3": {"300 K": 1e+21, "600 K": 1e+21, "900 K": 1e+21}, "seebeck_coefficient_at_that_power_factor_microvolt_per_K": {"300 K": -103, "600 K": -157, "900 K": -190}, "gap_of_these_bands_eV": 0.89}, "structure": {"cell": {"a": 6.383, "b": 6.344, "c": 6.442, "beta": 113.64}, "sites": [["Ir", "4e", 0.2153, 0.008, 0.204], ["Sb", "4e", 0.3459, 0.6276, 0.1301], ["As", "4e", 0.1524, 0.136, 0.8226]], "relaxed_in": "r²SCAN", "starting_structure": "a calculated one from the Alexandria database"}, "ground_state": {"method": "r²SCAN", "program": "dft", "energy_above_hull_meV_per_atom": 0, "magnetic_order": "none"}, "notes_on_the_results": {"notes": ["The undoped crystal's own electrons and holes change the coefficient by 10 μV/K or more up to 10¹⁹ per cm³ at 900 K, and the second set's often at heavier doping and lower temperature too. Those values hang on the gap, and on giving electrons and holes the same relaxation time. r²SCAN usually makes a gap too narrow. HSE06 gives these bands a gap of 1.22 eV.", "The bands have a gap of 0.89 eV, against a gap of 0.96 eV without spin–orbit coupling.", "Within 0.3 eV of their bottom, the conduction bands have minima at the zone-boundary point k = (0.5, 0.5, −0.5) (one valley), at a point near k = (0.08, 0, 0.07) (2 valleys, 0.11 eV higher) and at a point near k = (0.28, 0.5, 0.23) (2 valleys, 0.23 eV higher). Here k is in the reciprocal axes of the conventional cell. Valleys with a barrier of under 15 meV between them count as one.", "The undoped values hang on the gap, and the coefficient above all on the assumption that electrons and holes have the same relaxation time. At 600 K the two sets disagree even in its sign, so the bands alone don't settle it. At 600 K they hold only for a perfect crystal, since a real one's defects can outnumber so few carriers. At 300 K the gap is too wide for the sums to give them.", "The highest power factor is sought among the dopings of 10¹⁷ to 10²¹ per cm³ that give the coefficient the carriers' own sign, and leave the Fermi level within 0.5 eV of the gap. At 300, 600 and 900 K it is still rising at one of those limits.", "The remaining notes are on the crystal's structure and ground state.", "Without spin–orbit coupling, a narrow gap in r²SCAN of a compound of Sb, Te, Hg or Tl can be too wide as well as too narrow."]}, "run_times": {"this_property": ["r²SCAN+SOC single point with band energies, 5 runs (12 atoms, 72 k-points): from 41 s (bands at 60 k-points) to 65 s (bands at 135 k-points) on 16 vCPUs (Intel Xeon), summing to 4.5 min.", "BoltzTraP2, band interpolation and Boltzmann transport (12 atoms, 10 bands, 583 irreducible k-points): 6 s on 4 vCPUs (AMD EPYC).", "BoltzTraP2, band interpolation and search for valleys (12 atoms, 10 bands, 583 irreducible k-points): 4 s on 4 vCPUs (AMD EPYC).", "Together these used 72 vCPU-minutes."]}}